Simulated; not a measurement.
{"material": "amorphous B₀.₆Al₀.₄O₀.₉₁N₀.₃₉ on 4H-SiC", "family": "amorphous insulators on GaN and silicon carbide", "design": {"channel": "4H-SiC", "host": "B", "guest": "Al", "share": 0.4, "nitrogen": 0.3}, "what": "one periodic stack of amorphous B₀.₆Al₀.₄O₀.₉₁N₀.₃₉ and 4H-SiC(0001), with two interfaces", "formula": "Al22B33C120H24N25O57Si120", "method": "Quenched from the melt with the learned potential PET-MAD, and partly relaxed in r²SCAN with the channel's inner planes held. The barriers use this stack's line-up, HSE06 edges for the channel, and dielectric-dependent PBE0 edges for the vibrating glass. The channel is two mirrored halves, whose backs are capped with hydrogen and face each other across a gap.", "check_against_measurements": {"summary": "Barriers for holes were compared with 18 photoemission values from three groups, mostly of simple oxides on GaN. A change of insulator within one group's values was 0.63 eV off, against 1.03 eV for predicting no change, but among the metal oxides alone it was hardly better than predicting no change. Barriers for electrons failed the same check (1.6 eV off, no better than no change), and oxynitrides, the interface's own dipole and the other properties are unchecked.", "properties": {"barrier for holes": {"bar": "missed, with an error in a change of 0.63 eV, where 0.5 was allowed and predicting no change gives 1.03", "least_change_taken_as_resolved": "0.65 eV"}}, "failed": {"barrier for electrons": "an error in a change of 1.63 eV, against a bar of 0.50 and 1.60 for predicting no change"}}, "known_limit": "Against 12 measured cases on GaN and SiC, ten of this method's conduction edges were within about 0.8 eV, as often high as low. MgO's was about 3 eV too low, and that of an oxide of Al and Ti 1.5 eV too high. So a change in the barrier for electrons between insulators was no better than predicting none.", "caveats": ["By our own rule, a cell is partly crystallised if its cations' strongest Bragg peak is over half a perfect crystal's. Glassy ones have 0.15 to 0.4 of it, and some lie between.", "The hybrid's gaps of these glasses can miss those of real films by about 2 eV either way. Silica's is 9.9 eV against a measured 8.9 (Afanas'ev and Stesmans, 2000), and MgO's barriers on GaN are 2.3 eV for holes and 0.1 for electrons, against a measured 1.2 and 2.8 (Supardan and colleagues, 2019)."], "quench_ps": 13.8, "partly_crystallised": false, "strongest_bragg_peak_of_the_cations": 0.159, "barriers_ev": {"electrons": 3.165, "holes": 0.245}, "r2scan_gap_at_one_k_point_ev": 0.376, "largest_force_left_ev_angstrom": 0.099, "structure_from_learned_potential": {"lattice_angstrom": [[9.228, 5.328, 0.0], [-9.228, 5.328, 0.0], [0.0, 0.0, 48.04]], "sites_fractional": [["Si", 0.0006, 0.5011, 0.5706], ["Si", 0.1647, 0.8321, 0.5695], ["Si", 0.0006, 0.0068, 0.5716], ["Si", 0.1688, 0.3337, 0.57], ["Si", 0.3319, 0.6783, 0.5709], ["Si", 0.3301, 0.167, 0.5679], ["Si", 0.5006, 0.505, 0.5636], ["Si", 0.6614, 0.8374, 0.5718], ["Si", 0.4951, 0.0134, 0.5715], ["Si", 0.6745, 0.3478, 0.5717], ["Si", 0.8371, 0.6714, 0.5694], ["Si", 0.831, 0.1707, 0.5717], ["C", 0.1648, 0.6676, 0.5567], ["C", 0.3294, 0.001, 0.5563], ["C", 0.1658, 0.1688, 0.5558], ["C", 0.3335, 0.5077, 0.5586], ["C", 0.4993, 0.8439, 0.5582], ["C", 0.5009, 0.3369, 0.5579], ["C", 0.6672, 0.6724, 0.5574], ["C", 0.831, 0.0018, 0.5591], ["C", 0.6651, 0.1745, 0.5585], ["C", 0.8369, 0.5058, 0.5562], ["C", 0.0015, 0.8401, 0.558], ["C", 0.0017, 0.334, 0.5578], ["Si", 0.166, 0.6666, 0.5178], ["Si", 0.3325, 0.9993, 0.5175], ["Si", 0.1653, 0.166, 0.5173], ["Si", 0.3326, 0.5014, 0.5177], ["Si", 0.5001, 0.8365, 0.5185], ["Si", 0.5008, 0.3336, 0.5174], ["Si", 0.6671, 0.668, 0.5174], ["Si", 0.8329, 0.0006, 0.5189], ["Si", 0.6666, 0.1681, 0.5187], ["Si", 0.8344, 0.5005, 0.5178], ["Si", 0.0007, 0.8348, 0.5182], ["Si", 0.9999, 0.3328, 0.5184], ["C", 0.1667, 0.5, 0.505], ["C", 0.3333, 0.8333, 0.505], ["C", 0.1667, 1.0, 0.505], ["C", 0.3333, 0.3333, 0.505], ["C", 0.5, 0.6667, 0.505], ["C", 0.5, 0.1667, 0.505], ["C", 0.6667, 0.5, 0.505], ["C", 0.8333, 0.8333, 0.505], ["C", 0.6667, 1.0, 0.505], ["C", 0.8333, 0.3333, 0.505], ["C", 0.0, 0.6667, 0.505], ["C", 0.0, 0.1667, 0.505], ["Si", 0.1667, 0.5, 0.4656], ["Si", 0.3333, 0.8333, 0.4656], ["Si", 0.1667, 1.0, 0.4656], ["Si", 0.3333, 0.3333, 0.4656], ["Si", 0.5, 0.6667, 0.4656], ["Si", 0.5, 0.1667, 0.4656], ["Si", 0.6667, 0.5, 0.4656], ["Si", 0.8333, 0.8333, 0.4656], ["Si", 0.6667, 1.0, 0.4656], ["Si", 0.8333, 0.3333, 0.4656], ["Si", 0.0, 0.6667, 0.4656], ["Si", 0.0, 0.1667, 0.4656], ["C", 0.1667, 0.6667, 0.4525], ["C", 0.3333, 0.0, 0.4525], ["C", 0.1667, 0.1667, 0.4525], ["C", 0.3333, 0.5, 0.4525], ["C", 0.5, 0.8333, 0.4525], ["C", 0.5, 0.3333, 0.4525], ["C", 0.6667, 0.6667, 0.4525], ["C", 0.8333, 0.0, 0.4525], ["C", 0.6667, 0.1667, 0.4525], ["C", 0.8333, 0.5, 0.4525], ["C", 0.0, 0.8333, 0.4525], ["C", 0.0, 0.3333, 0.4525], ["Si", 0.1667, 0.6667, 0.4132], ["Si", 0.3333, 0.0, 0.4132], ["Si", 0.1667, 0.1667, 0.4132], ["Si", 0.3333, 0.5, 0.4132], ["Si", 0.5, 0.8333, 0.4132], ["Si", 0.5, 0.3333, 0.4132], ["Si", 0.6667, 0.6667, 0.4132], ["Si", 0.8333, 0.0, 0.4132], ["Si", 0.6667, 0.1667, 0.4132], ["Si", 0.8333, 0.5, 0.4132], ["Si", 0.0, 0.8333, 0.4132], ["Si", 0.0, 0.3333, 0.4132], ["C", 1.0, 0.5, 0.4002], ["C", 0.1667, 0.8333, 0.4002], ["C", 0.0, 0.0, 0.4002], ["C", 0.1667, 0.3333, 0.4002], ["C", 0.3333, 0.6667, 0.4002], ["C", 0.3333, 0.1667, 0.4002], ["C", 0.5, 0.5, 0.4002], ["C", 0.6667, 0.8333, 0.4002], ["C", 0.5, 1.0, 0.4002], ["C", 0.6667, 0.3333, 0.4002], ["C", 0.8333, 0.6667, 0.4002], ["C", 0.8333, 0.1667, 0.4002], ["Si", 1.0, 0.5, 0.3608], ["Si", 0.1667, 0.8333, 0.3608], ["Si", 0.0, 0.0, 0.3608], ["Si", 0.1667, 0.3333, 0.3608], ["Si", 0.3333, 0.6667, 0.3608], ["Si", 0.3333, 0.1667, 0.3608], ["Si", 0.5, 0.5, 0.3608], ["Si", 0.6667, 0.8333, 0.3608], ["Si", 0.5, 1.0, 0.3608], ["Si", 0.6667, 0.3333, 0.3608], ["Si", 0.8333, 0.6667, 0.3608], ["Si", 0.8333, 0.1667, 0.3608], ["C", 0.1667, 0.6667, 0.3477], ["C", 0.3333, 0.0, 0.3477], ["C", 0.1667, 0.1667, 0.3477], ["C", 0.3333, 0.5, 0.3477], ["C", 0.5, 0.8333, 0.3477], ["C", 0.5, 0.3333, 0.3477], ["C", 0.6667, 0.6667, 0.3477], ["C", 0.8333, 0.0, 0.3477], ["C", 0.6667, 0.1667, 0.3477], ["C", 0.8333, 0.5, 0.3477], ["C", 0.0, 0.8333, 0.3477], ["C", 0.0, 0.3333, 0.3477], ["H", 0.1667, 0.6667, 0.3254], ["H", 0.3333, 0.0, 0.3254], ["H", 0.1667, 0.1667, 0.3254], ["H", 0.3333, 0.5, 0.3254], ["H", 0.5, 0.8333, 0.3254], ["H", 0.5, 0.3333, 0.3254], ["H", 0.6667, 0.6667, 0.3254], ["H", 0.8333, 0.0, 0.3254], ["H", 0.6667, 0.1667, 0.3254], ["H", 0.8333, 0.5, 0.3254], ["H", 0.0, 0.8333, 0.3254], ["H", 0.0, 0.3333, 0.3254], ["Si", 0.9988, 0.4932, 1.0], ["Si", 0.1651, 0.8272, 0.0002], ["Si", 0.9967, 0.9922, 0.0007], ["Si", 0.1672, 0.3322, 0.0002], ["Si", 0.3309, 0.6627, 0.9996], ["Si", 0.3326, 0.1688, 0.9986], ["Si", 0.5013, 0.5003, 0.9984], ["Si", 0.6683, 0.834, 0.9996], ["Si", 0.5009, 0.9995, 0.0068], ["Si", 0.6662, 0.3381, 0.9994], ["Si", 0.8377, 0.6673, 1.0], ["Si", 0.8397, 0.1733, 0.9991], ["C", 0.166, 0.6625, 0.0131], ["C", 0.3328, 0.9999, 0.0116], ["C", 0.1643, 0.162, 0.0126], ["C", 0.336, 0.4997, 0.0129], ["C", 0.4999, 0.832, 0.0132], ["C", 0.4988, 0.3336, 0.0126], ["C", 0.6686, 0.6666, 0.0122], ["C", 0.833, 0.0019, 0.012], ["C", 0.6681, 0.1691, 0.0118], ["C", 0.8338, 0.4995, 0.0132], ["C", 0.0014, 0.8307, 0.0141], ["C", 0.0021, 0.3322, 0.0139], ["Si", 0.1659, 0.665, 0.0523], ["Si", 0.3325, 0.0002, 0.0527], ["Si", 0.1663, 0.1661, 0.0521], ["Si", 0.3339, 0.4997, 0.0522], ["Si", 0.4999, 0.8324, 0.0531], ["Si", 0.4996, 0.3344, 0.052], ["Si", 0.6669, 0.666, 0.052], ["Si", 0.8338, 0.0008, 0.052], ["Si", 0.6677, 0.168, 0.0527], ["Si", 0.8334, 0.5006, 0.0523], ["Si", 0.9998, 0.8322, 0.0528], ["Si", 0.0008, 0.3333, 0.0526], ["C", 0.1667, 0.5, 0.0654], ["C", 0.3333, 0.8333, 0.0654], ["C", 0.1667, 1.0, 0.0654], ["C", 0.3333, 0.3333, 0.0654], ["C", 0.5, 0.6667, 0.0654], ["C", 0.5, 0.1667, 0.0654], ["C", 0.6667, 0.5, 0.0654], ["C", 0.8333, 0.8333, 0.0654], ["C", 0.6667, 1.0, 0.0654], ["C", 0.8333, 0.3333, 0.0654], ["C", 0.0, 0.6667, 0.0654], ["C", 0.0, 0.1667, 0.0654], ["Si", 0.1667, 0.5, 0.1048], ["Si", 0.3333, 0.8333, 0.1048], ["Si", 0.1667, 1.0, 0.1048], ["Si", 0.3333, 0.3333, 0.1048], ["Si", 0.5, 0.6667, 0.1048], ["Si", 0.5, 0.1667, 0.1048], ["Si", 0.6667, 0.5, 0.1048], ["Si", 0.8333, 0.8333, 0.1048], ["Si", 0.6667, 1.0, 0.1048], ["Si", 0.8333, 0.3333, 0.1048], ["Si", 0.0, 0.6667, 0.1048], ["Si", 0.0, 0.1667, 0.1048], ["C", 0.1667, 0.6667, 0.118], ["C", 0.3333, 0.0, 0.118], ["C", 0.1667, 0.1667, 0.118], ["C", 0.3333, 0.5, 0.118], ["C", 0.5, 0.8333, 0.118], ["C", 0.5, 0.3333, 0.118], ["C", 0.6667, 0.6667, 0.118], ["C", 0.8333, 0.0, 0.118], ["C", 0.6667, 0.1667, 0.118], ["C", 0.8333, 0.5, 0.118], ["C", 0.0, 0.8333, 0.118], ["C", 0.0, 0.3333, 0.118], ["Si", 0.1667, 0.6667, 0.1572], ["Si", 0.3333, 0.0, 0.1572], ["Si", 0.1667, 0.1667, 0.1572], ["Si", 0.3333, 0.5, 0.1572], ["Si", 0.5, 0.8333, 0.1572], ["Si", 0.5, 0.3333, 0.1572], ["Si", 0.6667, 0.6667, 0.1572], ["Si", 0.8333, 0.0, 0.1572], ["Si", 0.6667, 0.1667, 0.1572], ["Si", 0.8333, 0.5, 0.1572], ["Si", 0.0, 0.8333, 0.1572], ["Si", 0.0, 0.3333, 0.1572], ["C", 1.0, 0.5, 0.1702], ["C", 0.1667, 0.8333, 0.1702], ["C", 0.0, 0.0, 0.1702], ["C", 0.1667, 0.3333, 0.1702], ["C", 0.3333, 0.6667, 0.1702], ["C", 0.3333, 0.1667, 0.1702], ["C", 0.5, 0.5, 0.1702], ["C", 0.6667, 0.8333, 0.1702], ["C", 0.5, 1.0, 0.1702], ["C", 0.6667, 0.3333, 0.1702], ["C", 0.8333, 0.6667, 0.1702], ["C", 0.8333, 0.1667, 0.1702], ["Si", 1.0, 0.5, 0.2096], ["Si", 0.1667, 0.8333, 0.2096], ["Si", 0.0, 0.0, 0.2096], ["Si", 0.1667, 0.3333, 0.2096], ["Si", 0.3333, 0.6667, 0.2096], ["Si", 0.3333, 0.1667, 0.2096], ["Si", 0.5, 0.5, 0.2096], ["Si", 0.6667, 0.8333, 0.2096], ["Si", 0.5, 1.0, 0.2096], ["Si", 0.6667, 0.3333, 0.2096], ["Si", 0.8333, 0.6667, 0.2096], ["Si", 0.8333, 0.1667, 0.2096], ["C", 0.1667, 0.6667, 0.2228], ["C", 0.3333, 0.0, 0.2228], ["C", 0.1667, 0.1667, 0.2228], ["C", 0.3333, 0.5, 0.2228], ["C", 0.5, 0.8333, 0.2228], ["C", 0.5, 0.3333, 0.2228], ["C", 0.6667, 0.6667, 0.2228], ["C", 0.8333, 0.0, 0.2228], ["C", 0.6667, 0.1667, 0.2228], ["C", 0.8333, 0.5, 0.2228], ["C", 0.0, 0.8333, 0.2228], ["C", 0.0, 0.3333, 0.2228], ["H", 0.1667, 0.6667, 0.245], ["H", 0.3333, 0.0, 0.245], ["H", 0.1667, 0.1667, 0.245], ["H", 0.3333, 0.5, 0.245], ["H", 0.5, 0.8333, 0.245], ["H", 0.5, 0.3333, 0.245], ["H", 0.6667, 0.6667, 0.245], ["H", 0.8333, 0.0, 0.245], ["H", 0.6667, 0.1667, 0.245], ["H", 0.8333, 0.5, 0.245], ["H", 0.0, 0.8333, 0.245], ["H", 0.0, 0.3333, 0.245], ["O", 0.5204, 0.5937, 0.8225], ["O", 0.0645, 0.3798, 0.733], ["N", 0.4062, 0.0555, 0.7839], ["N", 0.6401, 0.2022, 0.7613], ["Al", 0.4572, 0.6183, 0.8853], ["N", 0.3152, 0.8128, 0.6934], ["B", 0.3805, 0.0893, 0.6181], ["N", 0.9855, 0.478, 0.9644], ["O", 0.2589, 0.3041, 0.9149], ["O", 0.4911, 0.5503, 0.6296], ["Al", 0.2528, 0.6057, 0.8523], ["B", 0.729, 0.5319, 0.7124], ["N", 0.1236, 0.0489, 0.7365], ["N", 0.4183, 0.3263, 0.6598], ["Al", 0.5944, 0.0961, 0.7965], ["B", 0.2389, 0.6667, 0.7087], ["B", 0.9305, 0.1875, 0.6696], ["B", 0.1127, 0.459, 0.7983], ["B", 0.683, 0.5378, 0.8887], ["N", 0.3307, 0.6993, 0.6064], ["O", 0.8016, 0.1413, 0.7348], ["O", 0.5577, 0.5353, 0.889], ["Al", 0.2519, 0.4808, 0.7461], ["O", 0.8898, 0.8737, 0.7497], ["N", 0.757, 0.9316, 0.9036], ["Al", 0.9104, 0.7574, 0.6373], ["N", 0.617, 0.7254, 0.7786], ["Al", 0.5008, 0.6798, 0.9507], ["O", 0.8699, 0.3246, 0.9234], ["O", 0.2652, 0.7946, 0.8625], ["B", 0.2425, 0.3875, 0.8982], ["O", 0.678, 0.2444, 0.8707], ["Al", 0.0496, 0.0314, 0.7719], ["O", 0.2002, 0.3117, 0.6033], ["N", 0.8349, 0.6647, 0.6043], ["O", 0.9575, 0.3785, 0.7885], ["O", 0.4655, 0.0413, 0.6055], ["B", 0.9457, 0.9083, 0.6751], ["O", 0.159, 0.0146, 0.7954], ["N", 0.8511, 0.6772, 0.962], ["N", 0.0351, 0.0468, 0.6073], ["Al", 0.6779, 0.5003, 0.9474], ["B", 0.3669, 0.1839, 0.6659], ["O", 0.9318, 0.4959, 0.8736], ["O", 0.2584, 0.791, 0.6465], ["B", 0.6094, 0.8858, 0.9052], ["O", 0.0256, 0.3059, 0.6854], ["O", 0.5389, 0.9503, 0.8955], ["N", 0.3198, 0.6618, 0.7314], ["O", 0.461, 0.7591, 0.6596], ["Al", 0.5055, 0.4206, 0.7486], ["B", 0.6598, 0.196, 0.8442], ["Al", 0.7782, 0.006, 0.7075], ["O", 0.8492, 0.2055, 0.9658], ["O", 0.6367, 0.8383, 0.7208], ["O", 0.1192, 0.5515, 0.6964], ["N", 0.2558, 0.4922, 0.8821], ["B", 0.7669, 0.5258, 0.6173], ["B", 0.6609, 0.1266, 0.7396], ["O", 0.9955, 0.4874, 0.6042], ["O", 0.9828, 0.1423, 0.7777], ["O", 0.785, 0.6071, 0.8682], ["O", 0.8818, 0.5278, 0.8107], ["B", 0.8468, 0.3877, 0.8074], ["B", 0.6378, 0.8525, 0.7934], ["Al", 0.4684, 0.9054, 0.8622], ["Al", 0.0667, 0.6628, 0.8145], ["Al", 0.9398, 0.2518, 0.7602], ["O", 0.1236, 0.8928, 0.8841], ["N", 0.5029, 0.5027, 0.9594], ["O", 0.633, 0.9646, 0.7823], ["Al", 0.6997, 0.7481, 0.7445], ["O", 0.3325, 0.3793, 0.7323], ["N", 0.7896, 0.4878, 0.6948], ["N", 0.3117, 0.1567, 0.604], ["O", 0.6679, 0.3557, 0.9658], ["O", 0.4409, 0.2304, 0.7437], ["Al", 0.7984, 0.3611, 0.8951], ["N", 0.4587, 0.7262, 0.8556], ["O", 0.8007, 0.561, 0.6467], ["O", 0.7138, 0.4701, 0.9111], ["N", 0.9184, 0.9458, 0.7009], ["O", 0.5556, 0.0301, 0.7219], ["N", 0.1448, 0.5467, 0.8222], ["Al", 0.4699, 0.8425, 0.7221], ["Al", 0.0265, 0.652, 0.9503], ["Al", 0.235, 0.9176, 0.6751], ["O", 0.0253, 0.717, 0.8489], ["O", 0.6482, 0.8521, 0.8226], ["O", 0.3327, 0.1829, 0.9649], ["B", 0.182, 0.1746, 0.6076], ["O", 0.5128, 0.7335, 0.9154], ["B", 0.9558, 0.0353, 0.6338], ["O", 0.1999, 0.8203, 0.7998], ["B", 0.5486, 0.7227, 0.8334], ["N", 0.9474, 0.8606, 0.9212], ["O", 0.2053, 0.4487, 0.7808], ["B", 0.8093, 0.4617, 0.6675], ["O", 0.9953, 0.1659, 0.6464], ["O", 0.1726, 0.8153, 0.604], ["O", 0.3016, 0.11, 0.6903], ["O", 0.0452, 0.8476, 0.6687], ["O", 0.1545, 0.8115, 0.9669], ["O", 0.793, 0.0958, 0.6768], ["N", 0.8782, 0.901, 0.6483], ["B", 0.4865, 0.1575, 0.763], ["B", 0.4542, 0.438, 0.6444], ["B", 0.1454, 0.808, 0.8658], ["N", 0.6971, 0.3804, 0.6071], ["B", 0.9192, 0.8297, 0.9517], ["O", 0.6414, 0.821, 0.6051], ["Al", 0.4913, 0.7175, 0.6259], ["O", 0.5097, 0.4608, 0.7829], ["O", 0.3479, 0.6684, 0.966], ["O", 0.8229, 0.1825, 0.605], ["B", 0.0597, 0.4083, 0.7046], ["B", 0.3529, 0.7805, 0.6662], ["O", 0.3589, 0.0722, 0.6477], ["N", 0.7316, 0.257, 0.8184], ["B", 0.0439, 0.8195, 0.9074], ["O", 0.6543, 0.8226, 0.966], ["Al", 0.2848, 0.191, 0.7239], ["Al", 0.3173, 0.3243, 0.9501], ["B", 0.9054, 0.5948, 0.8633], ["B", 0.5528, 0.5913, 0.7942], ["B", 0.2546, 0.9647, 0.7928], ["Al", 0.8424, 0.3393, 0.6206], ["N", 0.6604, 0.5695, 0.7311], ["O", 0.5428, 0.0494, 0.8387], ["O", 0.0516, 0.7038, 0.9159], ["O", 0.838, 0.3643, 0.6559], ["O", 0.1784, 0.3341, 0.9668], ["B", 0.9017, 0.3362, 0.9507], ["B", 0.2525, 0.7626, 0.6177], ["B", 0.9852, 0.9522, 0.7273], ["B", 0.8553, 0.9031, 0.9105], ["O", 0.9709, 0.9524, 0.9672]]}, "structure_after_r2scan": {"lattice_angstrom": [[9.228, 5.328, 0.0], [-9.228, 5.328, 0.0], [0.0, 0.0, 48.04]], "sites_fractional": [["Si", 0.0005, 0.4968, 0.5708], ["Si", 0.1646, 0.8285, 0.5701], ["Si", 0.9998, 0.003, 0.5719], ["Si", 0.1684, 0.33, 0.5703], ["Si", 0.3312, 0.6741, 0.5707], ["Si", 0.3295, 0.1637, 0.5683], ["Si", 0.5, 0.5017, 0.5649], ["Si", 0.6603, 0.8326, 0.5721], ["Si", 0.4951, 0.0096, 0.5715], ["Si", 0.6748, 0.3435, 0.5722], ["Si", 0.8361, 0.6668, 0.5704], ["Si", 0.8305, 0.1659, 0.5714], ["C", 0.1639, 0.6644, 0.5567], ["C", 0.3289, 0.9977, 0.5564], ["C", 0.1653, 0.1656, 0.5557], ["C", 0.3331, 0.5041, 0.5584], ["C", 0.4991, 0.8406, 0.5582], ["C", 0.5009, 0.3342, 0.5582], ["C", 0.6669, 0.6685, 0.5576], ["C", 0.8298, 0.9975, 0.559], ["C", 0.665, 0.1709, 0.5583], ["C", 0.8366, 0.5026, 0.5564], ["C", 0.0007, 0.836, 0.5584], ["C", 0.0014, 0.3305, 0.5576], ["Si", 0.1658, 0.6662, 0.518], ["Si", 0.3321, 0.9987, 0.5177], ["Si", 0.1652, 0.1654, 0.5174], ["Si", 0.3328, 0.5009, 0.5178], ["Si", 0.5002, 0.836, 0.5187], ["Si", 0.5009, 0.3335, 0.5177], ["Si", 0.667, 0.6671, 0.5177], ["Si", 0.8326, 0.9995, 0.519], ["Si", 0.6665, 0.1675, 0.5188], ["Si", 0.8344, 0.5001, 0.5181], ["Si", 0.0006, 0.8339, 0.5186], ["Si", 0.0, 0.3322, 0.5185], ["C", 0.1667, 0.5, 0.505], ["C", 0.3333, 0.8333, 0.505], ["C", 0.1667, 1.0, 0.505], ["C", 0.3333, 0.3333, 0.505], ["C", 0.5, 0.6667, 0.505], ["C", 0.5, 0.1667, 0.505], ["C", 0.6667, 0.5, 0.505], ["C", 0.8333, 0.8333, 0.505], ["C", 0.6667, 1.0, 0.505], ["C", 0.8333, 0.3333, 0.505], ["C", 0.0, 0.6667, 0.505], ["C", 0.0, 0.1667, 0.505], ["Si", 0.1667, 0.5, 0.4656], ["Si", 0.3333, 0.8333, 0.4656], ["Si", 0.1667, 1.0, 0.4656], ["Si", 0.3333, 0.3333, 0.4656], ["Si", 0.5, 0.6667, 0.4656], ["Si", 0.5, 0.1667, 0.4656], ["Si", 0.6667, 0.5, 0.4656], ["Si", 0.8333, 0.8333, 0.4656], ["Si", 0.6667, 1.0, 0.4656], ["Si", 0.8333, 0.3333, 0.4656], ["Si", 0.0, 0.6667, 0.4656], ["Si", 0.0, 0.1667, 0.4656], ["C", 0.1667, 0.6667, 0.4525], ["C", 0.3333, 0.0, 0.4525], ["C", 0.1667, 0.1667, 0.4525], ["C", 0.3333, 0.5, 0.4525], ["C", 0.5, 0.8333, 0.4525], ["C", 0.5, 0.3333, 0.4525], ["C", 0.6667, 0.6667, 0.4525], ["C", 0.8333, 0.0, 0.4525], ["C", 0.6667, 0.1667, 0.4525], ["C", 0.8333, 0.5, 0.4525], ["C", 0.0, 0.8333, 0.4525], ["C", 0.0, 0.3333, 0.4525], ["Si", 0.1667, 0.6667, 0.4132], ["Si", 0.3333, 0.0, 0.4132], ["Si", 0.1667, 0.1667, 0.4132], ["Si", 0.3333, 0.5, 0.4132], ["Si", 0.5, 0.8333, 0.4132], ["Si", 0.5, 0.3333, 0.4132], ["Si", 0.6667, 0.6667, 0.4132], ["Si", 0.8333, 0.0, 0.4132], ["Si", 0.6667, 0.1667, 0.4132], ["Si", 0.8333, 0.5, 0.4132], ["Si", 0.0, 0.8333, 0.4132], ["Si", 0.0, 0.3333, 0.4132], ["C", 1.0, 0.5, 0.4002], ["C", 0.1667, 0.8333, 0.4002], ["C", 0.0, 0.0, 0.4002], ["C", 0.1667, 0.3333, 0.4002], ["C", 0.3333, 0.6667, 0.4002], ["C", 0.3333, 0.1667, 0.4002], ["C", 0.5, 0.5, 0.4002], ["C", 0.6667, 0.8333, 0.4002], ["C", 0.5, 1.0, 0.4002], ["C", 0.6667, 0.3333, 0.4002], ["C", 0.8333, 0.6667, 0.4002], ["C", 0.8333, 0.1667, 0.4002], ["Si", 1.0, 0.5, 0.3608], ["Si", 0.1667, 0.8333, 0.3608], ["Si", 0.0, 0.0, 0.3608], ["Si", 0.1667, 0.3333, 0.3608], ["Si", 0.3333, 0.6667, 0.3608], ["Si", 0.3333, 0.1667, 0.3608], ["Si", 0.5, 0.5, 0.3608], ["Si", 0.6667, 0.8333, 0.3608], ["Si", 0.5, 1.0, 0.3608], ["Si", 0.6667, 0.3333, 0.3608], ["Si", 0.8333, 0.6667, 0.3608], ["Si", 0.8333, 0.1667, 0.3608], ["C", 0.1667, 0.6667, 0.3477], ["C", 0.3333, 0.0, 0.3477], ["C", 0.1667, 0.1667, 0.3477], ["C", 0.3333, 0.5, 0.3477], ["C", 0.5, 0.8333, 0.3477], ["C", 0.5, 0.3333, 0.3477], ["C", 0.6667, 0.6667, 0.3477], ["C", 0.8333, 0.0, 0.3477], ["C", 0.6667, 0.1667, 0.3477], ["C", 0.8333, 0.5, 0.3477], ["C", 0.0, 0.8333, 0.3477], ["C", 0.0, 0.3333, 0.3477], ["H", 0.1667, 0.6667, 0.3254], ["H", 0.3333, 0.0, 0.3254], ["H", 0.1667, 0.1667, 0.3254], ["H", 0.3333, 0.5, 0.3254], ["H", 0.5, 0.8333, 0.3254], ["H", 0.5, 0.3333, 0.3254], ["H", 0.6667, 0.6667, 0.3254], ["H", 0.8333, 0.0, 0.3254], ["H", 0.6667, 0.1667, 0.3254], ["H", 0.8333, 0.5, 0.3254], ["H", 0.0, 0.8333, 0.3254], ["H", 0.0, 0.3333, 0.3254], ["Si", 0.9988, 0.493, 0.9998], ["Si", 0.1649, 0.8267, 0.0001], ["Si", 0.9963, 0.992, 0.0003], ["Si", 0.1676, 0.3319, 0.0], ["Si", 0.3311, 0.663, 0.9998], ["Si", 0.3327, 0.1681, 0.9988], ["Si", 0.5011, 0.4999, 0.9983], ["Si", 0.6682, 0.8341, 0.9998], ["Si", 0.5007, 0.9993, 0.0065], ["Si", 0.6659, 0.3377, 0.9993], ["Si", 0.8375, 0.6673, 0.9997], ["Si", 0.8395, 0.1729, 0.9992], ["C", 0.1661, 0.6624, 0.0132], ["C", 0.3325, 0.9992, 0.0118], ["C", 0.1638, 0.1614, 0.0126], ["C", 0.3357, 0.4994, 0.0131], ["C", 0.5, 0.8323, 0.0135], ["C", 0.4988, 0.3333, 0.0128], ["C", 0.6685, 0.6663, 0.0123], ["C", 0.8333, 0.0019, 0.0121], ["C", 0.668, 0.1688, 0.0119], ["C", 0.8341, 0.4996, 0.0132], ["C", 0.0015, 0.831, 0.014], ["C", 0.0027, 0.3321, 0.0139], ["Si", 0.1658, 0.6648, 0.0522], ["Si", 0.3324, 0.9999, 0.0526], ["Si", 0.1659, 0.1657, 0.0519], ["Si", 0.3338, 0.4996, 0.0521], ["Si", 0.4998, 0.8326, 0.0531], ["Si", 0.4996, 0.3344, 0.052], ["Si", 0.667, 0.6658, 0.0519], ["Si", 0.8338, 0.0008, 0.0519], ["Si", 0.6675, 0.1677, 0.0526], ["Si", 0.8334, 0.5007, 0.0522], ["Si", 0.9998, 0.8321, 0.0526], ["Si", 0.0011, 0.3332, 0.0525], ["C", 0.1667, 0.5, 0.0654], ["C", 0.3333, 0.8333, 0.0654], ["C", 0.1667, 1.0, 0.0654], ["C", 0.3333, 0.3333, 0.0654], ["C", 0.5, 0.6667, 0.0654], ["C", 0.5, 0.1667, 0.0654], ["C", 0.6667, 0.5, 0.0654], ["C", 0.8333, 0.8333, 0.0654], ["C", 0.6667, 1.0, 0.0654], ["C", 0.8333, 0.3333, 0.0654], ["C", 0.0, 0.6667, 0.0654], ["C", 0.0, 0.1667, 0.0654], ["Si", 0.1667, 0.5, 0.1048], ["Si", 0.3333, 0.8333, 0.1048], ["Si", 0.1667, 1.0, 0.1048], ["Si", 0.3333, 0.3333, 0.1048], ["Si", 0.5, 0.6667, 0.1048], ["Si", 0.5, 0.1667, 0.1048], ["Si", 0.6667, 0.5, 0.1048], ["Si", 0.8333, 0.8333, 0.1048], ["Si", 0.6667, 1.0, 0.1048], ["Si", 0.8333, 0.3333, 0.1048], ["Si", 0.0, 0.6667, 0.1048], ["Si", 0.0, 0.1667, 0.1048], ["C", 0.1667, 0.6667, 0.118], ["C", 0.3333, 0.0, 0.118], ["C", 0.1667, 0.1667, 0.118], ["C", 0.3333, 0.5, 0.118], ["C", 0.5, 0.8333, 0.118], ["C", 0.5, 0.3333, 0.118], ["C", 0.6667, 0.6667, 0.118], ["C", 0.8333, 0.0, 0.118], ["C", 0.6667, 0.1667, 0.118], ["C", 0.8333, 0.5, 0.118], ["C", 0.0, 0.8333, 0.118], ["C", 0.0, 0.3333, 0.118], ["Si", 0.1667, 0.6667, 0.1572], ["Si", 0.3333, 0.0, 0.1572], ["Si", 0.1667, 0.1667, 0.1572], ["Si", 0.3333, 0.5, 0.1572], ["Si", 0.5, 0.8333, 0.1572], ["Si", 0.5, 0.3333, 0.1572], ["Si", 0.6667, 0.6667, 0.1572], ["Si", 0.8333, 0.0, 0.1572], ["Si", 0.6667, 0.1667, 0.1572], ["Si", 0.8333, 0.5, 0.1572], ["Si", 0.0, 0.8333, 0.1572], ["Si", 0.0, 0.3333, 0.1572], ["C", 1.0, 0.5, 0.1702], ["C", 0.1667, 0.8333, 0.1702], ["C", 0.0, 0.0, 0.1702], ["C", 0.1667, 0.3333, 0.1702], ["C", 0.3333, 0.6667, 0.1702], ["C", 0.3333, 0.1667, 0.1702], ["C", 0.5, 0.5, 0.1702], ["C", 0.6667, 0.8333, 0.1702], ["C", 0.5, 1.0, 0.1702], ["C", 0.6667, 0.3333, 0.1702], ["C", 0.8333, 0.6667, 0.1702], ["C", 0.8333, 0.1667, 0.1702], ["Si", 1.0, 0.5, 0.2096], ["Si", 0.1667, 0.8333, 0.2096], ["Si", 0.0, 0.0, 0.2096], ["Si", 0.1667, 0.3333, 0.2096], ["Si", 0.3333, 0.6667, 0.2096], ["Si", 0.3333, 0.1667, 0.2096], ["Si", 0.5, 0.5, 0.2096], ["Si", 0.6667, 0.8333, 0.2096], ["Si", 0.5, 1.0, 0.2096], ["Si", 0.6667, 0.3333, 0.2096], ["Si", 0.8333, 0.6667, 0.2096], ["Si", 0.8333, 0.1667, 0.2096], ["C", 0.1667, 0.6667, 0.2228], ["C", 0.3333, 0.0, 0.2228], ["C", 0.1667, 0.1667, 0.2228], ["C", 0.3333, 0.5, 0.2228], ["C", 0.5, 0.8333, 0.2228], ["C", 0.5, 0.3333, 0.2228], ["C", 0.6667, 0.6667, 0.2228], ["C", 0.8333, 0.0, 0.2228], ["C", 0.6667, 0.1667, 0.2228], ["C", 0.8333, 0.5, 0.2228], ["C", 0.0, 0.8333, 0.2228], ["C", 0.0, 0.3333, 0.2228], ["H", 0.1667, 0.6667, 0.245], ["H", 0.3333, 0.0, 0.245], ["H", 0.1667, 0.1667, 0.245], ["H", 0.3333, 0.5, 0.245], ["H", 0.5, 0.8333, 0.245], ["H", 0.5, 0.3333, 0.245], ["H", 0.6667, 0.6667, 0.245], ["H", 0.8333, 0.0, 0.245], ["H", 0.6667, 0.1667, 0.245], ["H", 0.8333, 0.5, 0.245], ["H", 0.0, 0.8333, 0.245], ["H", 0.0, 0.3333, 0.245], ["O", 0.5067, 0.5796, 0.8228], ["O", 0.0676, 0.3621, 0.7347], ["N", 0.4119, 0.0381, 0.7846], ["N", 0.6451, 0.1856, 0.7617], ["Al", 0.4613, 0.6209, 0.886], ["N", 0.3169, 0.7927, 0.6938], ["B", 0.3773, 0.08, 0.6181], ["N", 0.9865, 0.4785, 0.9642], ["O", 0.2672, 0.2998, 0.9148], ["O", 0.4846, 0.5272, 0.6255], ["Al", 0.2554, 0.5986, 0.8525], ["B", 0.7323, 0.5109, 0.7132], ["N", 0.1276, 0.0268, 0.7371], ["N", 0.4061, 0.311, 0.659], ["Al", 0.5998, 0.0792, 0.797], ["B", 0.2419, 0.6441, 0.7094], ["B", 0.9219, 0.1677, 0.6707], ["B", 0.1176, 0.4428, 0.7992], ["B", 0.686, 0.5359, 0.8888], ["N", 0.3296, 0.6903, 0.6061], ["O", 0.8037, 0.1203, 0.7355], ["O", 0.566, 0.5434, 0.8909], ["Al", 0.2552, 0.4619, 0.7476], ["O", 0.8924, 0.854, 0.7502], ["N", 0.7562, 0.9419, 0.906], ["Al", 0.9199, 0.7458, 0.6384], ["N", 0.6169, 0.7057, 0.7791], ["Al", 0.5008, 0.6804, 0.9507], ["O", 0.8707, 0.3232, 0.9234], ["O", 0.2614, 0.7888, 0.8624], ["B", 0.2484, 0.3831, 0.8983], ["O", 0.6799, 0.2372, 0.8706], ["Al", 0.0526, 0.01, 0.7724], ["O", 0.2021, 0.3081, 0.6032], ["N", 0.835, 0.6565, 0.6053], ["O", 0.9629, 0.3596, 0.7892], ["O", 0.4654, 0.0355, 0.6053], ["B", 0.9526, 0.8968, 0.6759], ["O", 0.1636, 0.996, 0.796], ["N", 0.8501, 0.6767, 0.9619], ["N", 0.0343, 0.0446, 0.607], ["Al", 0.6781, 0.4991, 0.9468], ["B", 0.3617, 0.1698, 0.6658], ["O", 0.9325, 0.4907, 0.8734], ["O", 0.261, 0.7796, 0.6468], ["B", 0.6069, 0.8899, 0.9061], ["O", 0.0142, 0.2759, 0.6885], ["O", 0.5318, 0.9483, 0.8959], ["N", 0.3218, 0.6417, 0.7322], ["O", 0.4532, 0.7294, 0.6593], ["Al", 0.5076, 0.401, 0.7501], ["B", 0.6631, 0.1865, 0.844], ["Al", 0.7777, 0.9858, 0.7083], ["O", 0.8493, 0.2059, 0.966], ["O", 0.638, 0.8157, 0.7213], ["O", 0.1239, 0.5279, 0.6968], ["N", 0.2608, 0.4904, 0.8831], ["B", 0.7724, 0.5174, 0.6181], ["B", 0.6639, 0.107, 0.7404], ["O", 0.9972, 0.4797, 0.6042], ["O", 0.9871, 0.1223, 0.7783], ["O", 0.7833, 0.5984, 0.8674], ["O", 0.8845, 0.5117, 0.8092], ["B", 0.8523, 0.3717, 0.8069], ["B", 0.6412, 0.8351, 0.7935], ["Al", 0.4636, 0.9002, 0.8624], ["Al", 0.0678, 0.6466, 0.8137], ["Al", 0.9411, 0.2302, 0.761], ["O", 0.1128, 0.8839, 0.8824], ["N", 0.5033, 0.5026, 0.9597], ["O", 0.638, 0.9478, 0.7824], ["Al", 0.7021, 0.7269, 0.7451], ["O", 0.3343, 0.36, 0.7335], ["N", 0.7954, 0.467, 0.6957], ["N", 0.3085, 0.1485, 0.6043], ["O", 0.6677, 0.3563, 0.966], ["O", 0.4442, 0.2116, 0.7445], ["Al", 0.799, 0.3557, 0.8945], ["N", 0.4601, 0.7243, 0.8559], ["O", 0.8151, 0.5507, 0.6474], ["O", 0.7149, 0.4656, 0.911], ["N", 0.9216, 0.9318, 0.7016], ["O", 0.5566, 0.0078, 0.7232], ["N", 0.1449, 0.5315, 0.8229], ["Al", 0.4716, 0.8209, 0.7231], ["Al", 0.0265, 0.6517, 0.9497], ["Al", 0.2386, 0.9023, 0.6763], ["O", 0.0226, 0.706, 0.8474], ["O", 0.6532, 0.8378, 0.8228], ["O", 0.334, 0.1817, 0.9653], ["B", 0.1814, 0.1702, 0.6079], ["O", 0.513, 0.7359, 0.9159], ["B", 0.9567, 0.0267, 0.6341], ["O", 0.2045, 0.8012, 0.7989], ["B", 0.5456, 0.7127, 0.8335], ["N", 0.942, 0.8583, 0.9206], ["O", 0.2133, 0.4346, 0.7824], ["B", 0.8182, 0.4472, 0.6684], ["O", 0.9891, 0.1554, 0.6467], ["O", 0.1736, 0.8091, 0.6046], ["O", 0.3055, 0.0968, 0.6907], ["O", 0.0491, 0.8313, 0.6704], ["O", 0.1535, 0.8086, 0.9669], ["O", 0.7846, 0.0709, 0.6772], ["N", 0.8927, 0.8931, 0.6485], ["B", 0.4912, 0.1399, 0.7636], ["B", 0.4441, 0.4176, 0.642], ["B", 0.1397, 0.8, 0.8646], ["N", 0.7009, 0.3725, 0.6076], ["B", 0.9169, 0.8287, 0.9512], ["O", 0.6375, 0.8092, 0.6052], ["Al", 0.4864, 0.6977, 0.6254], ["O", 0.5071, 0.4413, 0.7844], ["O", 0.349, 0.6692, 0.9665], ["O", 0.8217, 0.1738, 0.6046], ["B", 0.06, 0.3862, 0.7062], ["B", 0.3513, 0.7597, 0.6665], ["O", 0.3552, 0.0598, 0.6474], ["N", 0.7377, 0.2426, 0.8185], ["B", 0.0355, 0.815, 0.9061], ["O", 0.6529, 0.822, 0.9664], ["Al", 0.2876, 0.1733, 0.725], ["Al", 0.3197, 0.3223, 0.95], ["B", 0.9041, 0.5866, 0.8623], ["B", 0.5471, 0.5731, 0.795], ["B", 0.2597, 0.9471, 0.7928], ["Al", 0.8462, 0.3299, 0.6208], ["N", 0.6632, 0.5472, 0.7321], ["O", 0.5446, 0.0405, 0.8386], ["O", 0.0444, 0.7009, 0.9154], ["O", 0.8455, 0.3495, 0.6563], ["O", 0.1812, 0.3333, 0.9667], ["B", 0.9025, 0.3363, 0.9506], ["B", 0.2537, 0.7543, 0.6179], ["B", 0.9878, 0.9339, 0.7279], ["B", 0.8545, 0.9104, 0.9109], ["O", 0.9688, 0.9513, 0.9669]]}, "definitions": "The barrier for holes is the channel's valence edge less the insulator's, and that for electrons is the insulator's conduction edge less the channel's. By our own rule, the glass's valence edge passes over one filled level for every 20 anions, which in oxides usually puts it 0.2 to 0.7 eV under the highest, and with nitrogen can put it further. Its conduction edge passes over up to as many empty levels that are spread over fewer than ten atoms.", "run_times": ["r²SCAN and HSE06 on the channel's crystal (8 atoms): 8 s on 16 vCPUs (Intel Xeon).", "melt, quench and vibrations of the glass with PET-MAD, 6 runs (138 atoms): 3,059 to 3,346 s each on 4 vCPUs (AMD EPYC).", "r²SCAN relaxation of the glass in the DFT code, 6 runs (138 atoms): 122 to 780 s each on 16 vCPUs (AMD EPYC, Intel Xeon).", "levels of the glass in the DFT code, once with HSE06 and twice with dielectric-dependent PBE0, 6 runs (138 atoms): 186 to 564 s each on 16 vCPUs (AMD EPYC, Intel Xeon).", "melt and quench of the insulator on the channel with PET-MAD, 10 runs (305 atoms): 953 to 2,760 s each on 16 vCPUs (AMD EPYC, Intel Xeon).", "r²SCAN relaxation of the stack in the DFT code, 10 runs (401 atoms): 177 to 413 s each on 16 vCPUs (AMD EPYC, Intel Xeon)."]}